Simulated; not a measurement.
{"material": "amorphous Mg₀.₉Al₀.₁O₀.₆₄N₀.₂₇ on 4H-SiC", "family": "amorphous insulators on GaN and silicon carbide", "design": {"channel": "4H-SiC", "host": "Mg", "guest": "Al", "share": 0.1, "nitrogen": 0.3}, "what": "one cell of amorphous Mg₀.₉Al₀.₁O₀.₆₄N₀.₂₇", "formula": "Al7Mg63N19O45", "method": "Quenched from the melt with the learned potential PET-MAD, which also gave the vibrations, and relaxed with its cell in r²SCAN (our DFT code). The gap with vibrations is from one snapshot, so its difference from the gap at rest is noisy. A gap is at Γ. It passes over one filled level for every 20 anions, and up to as many empty ones that are spread over fewer than ten atoms. The optical permittivity is from r²SCAN in VASP.", "check_against_measurements": {"summary": "Barriers for holes were compared with 18 photoemission values from three groups, mostly of simple oxides on GaN. A change of insulator within one group's values was 0.63 eV off, against 1.03 eV for predicting no change, but among the metal oxides alone it was hardly better than predicting no change. Barriers for electrons failed the same check (1.6 eV off, no better than no change), and oxynitrides, the interface's own dipole and the other properties are unchecked.", "properties": {"barrier for holes": {"bar": "missed, with an error in a change of 0.63 eV, where 0.5 was allowed and predicting no change gives 1.03", "least_change_taken_as_resolved": "0.65 eV"}}, "failed": {"barrier for electrons": "an error in a change of 1.63 eV, against a bar of 0.50 and 1.60 for predicting no change"}}, "known_limit": "Against 12 measured cases on GaN and SiC, ten of this method's conduction edges were within about 0.8 eV, as often high as low. MgO's was about 3 eV too low, and that of an oxide of Al and Ti 1.5 eV too high. So a change in the barrier for electrons between insulators was no better than predicting none.", "caveats": ["By our own rule, a cell is partly crystallised if its cations' strongest Bragg peak is over half a perfect crystal's. Glassy ones have 0.15 to 0.4 of it, and some lie between.", "The hybrid's gaps of these glasses can miss those of real films by about 2 eV either way. Silica's is 9.9 eV against a measured 8.9 (Afanas'ev and Stesmans, 2000), and MgO's barriers on GaN are 2.3 eV for holes and 0.1 for electrons, against a measured 1.2 and 2.8 (Supardan and colleagues, 2019)."], "quench_ps": 14.4, "partly_crystallised": false, "density_g_cm3": 2.808, "optical_permittivity_zz": 3.6, "gap_ev": {"r2scan": 1.875, "hse06": 2.57, "dielectric_dependent_pbe0": 3.497, "dielectric_dependent_pbe0_with_vibrations": 3.199}, "cations": {"Al": {"anions_around": 3.857, "median_bond_angstrom": 1.81}, "Mg": {"anions_around": 4.238, "median_bond_angstrom": 2.054}}, "largest_force_left_ev_angstrom": 0.017, "structure_from_learned_potential": {"lattice_angstrom": [[11.661, 0.0, 0.0], [0.0, 11.661, 0.0], [0.0, 0.0, 11.661]], "sites_fractional": [["Al", 0.0622, 0.2568, 0.0147], ["O", 0.5947, 0.2799, 0.3243], ["O", 0.05, 0.3997, 0.3308], ["Al", 0.1249, 0.4826, 0.4349], ["N", 0.112, 0.5623, 0.1036], ["O", 0.8552, 0.5627, 0.9743], ["O", 0.4794, 0.3374, 0.5368], ["O", 0.7085, 0.9438, 0.2352], ["Mg", 0.5855, 0.4876, 0.5422], ["Mg", 0.985, 0.9911, 0.7101], ["N", 0.9263, 0.4633, 0.7521], ["Mg", 0.2778, 0.4855, 0.0819], ["Mg", 0.4912, 0.2885, 0.1821], ["Mg", 0.89, 0.6395, 0.8122], ["O", 0.7272, 0.3594, 0.9032], ["N", 0.1171, 0.2504, 0.1565], ["Mg", 0.9744, 0.6664, 0.0382], ["Al", 0.6687, 0.0411, 0.0134], ["N", 0.6422, 0.8938, 0.9633], ["Mg", 0.4708, 0.8934, 0.9958], ["Mg", 0.8097, 0.6309, 0.2023], ["O", 0.5094, 0.2915, 0.8262], ["O", 0.9284, 0.3303, 0.0175], ["Al", 0.8876, 0.5336, 0.62], ["Mg", 0.4397, 0.1445, 0.9095], ["O", 0.3737, 0.5885, 0.1963], ["Mg", 0.7292, 0.1051, 0.7358], ["Mg", 0.8819, 0.4746, 0.39], ["Mg", 0.3082, 0.07, 0.7282], ["Mg", 0.7185, 0.2571, 0.4461], ["N", 0.6718, 0.4263, 0.6891], ["O", 0.0694, 0.8431, 0.4989], ["O", 0.44, 0.8751, 0.161], ["O", 0.3107, 0.1296, 0.5662], ["Mg", 0.6963, 0.6413, 0.9656], ["Mg", 0.8518, 0.1901, 0.932], ["Mg", 0.9773, 0.6997, 0.4903], ["O", 0.2695, 0.0483, 0.115], ["Mg", 0.3038, 0.3567, 0.8943], ["O", 0.2796, 0.1829, 0.8594], ["Mg", 0.3915, 0.6053, 0.372], ["O", 0.6348, 0.6671, 0.5818], ["O", 0.2833, 0.5476, 0.9151], ["Mg", 0.0757, 0.4129, 0.6549], ["Mg", 0.0426, 0.8405, 0.1763], ["O", 0.5254, 0.727, 0.3688], ["Mg", 0.6877, 0.6691, 0.4185], ["Mg", 0.3816, 0.9917, 0.4818], ["Mg", 0.2676, 0.648, 0.5822], ["O", 0.2164, 0.3547, 0.4774], ["O", 0.8451, 0.4611, 0.217], ["O", 0.4779, 0.7487, 0.7482], ["Mg", 0.6803, 0.4179, 0.2674], ["Mg", 0.7708, 0.8672, 0.8528], ["Mg", 0.4571, 0.2181, 0.4125], ["O", 0.8242, 0.0611, 0.0456], ["Al", 0.5979, 0.4187, 0.8314], ["Mg", 0.4186, 0.6435, 0.8839], ["Mg", 0.2075, 0.7953, 0.4038], ["O", 0.6749, 0.1616, 0.5863], ["Mg", 0.0156, 0.9988, 0.4409], ["N", 0.8823, 0.7766, 0.1319], ["O", 0.6309, 0.3811, 0.1118], ["Mg", 0.1165, 0.0803, 0.233], ["O", 0.8562, 0.2216, 0.7576], ["Al", 0.1823, 0.2045, 0.5269], ["N", 0.5584, 0.5504, 0.898], ["O", 0.9284, 0.9004, 0.8367], ["Mg", 0.0851, 0.8255, 0.8399], ["Mg", 0.12, 0.1948, 0.8025], ["N", 0.0026, 0.523, 0.5217], ["Mg", 0.0174, 0.4257, 0.172], ["Al", 0.8015, 0.3678, 0.7661], ["O", 0.2237, 0.4939, 0.6675], ["Mg", 0.4801, 0.7375, 0.555], ["Mg", 0.9603, 0.9616, 0.9944], ["O", 0.7988, 0.1631, 0.3211], ["N", 0.5528, 0.1259, 0.0925], ["O", 0.7304, 0.8587, 0.4592], ["Mg", 0.9547, 0.2397, 0.3572], ["O", 0.1939, 0.7977, 0.2401], ["N", 0.5042, 0.044, 0.372], ["O", 0.4229, 0.5713, 0.5366], ["O", 0.0343, 0.1259, 0.9383], ["Mg", 0.2859, 0.2212, 0.1163], ["Mg", 0.7402, 0.0104, 0.5309], ["N", 0.1047, 0.1494, 0.4039], ["O", 0.6846, 0.1335, 0.8917], ["N", 0.1189, 0.8666, 0.0101], ["O", 0.0488, 0.6535, 0.8782], ["Mg", 0.1791, 0.5886, 0.792], ["Mg", 0.1961, 0.6884, 0.9933], ["Mg", 0.9236, 0.2117, 0.6004], ["O", 0.3527, 0.2328, 0.2751], ["N", 0.3286, 0.8324, 0.529], ["Mg", 0.5243, 0.5075, 0.0707], ["Mg", 0.6116, 0.2628, 0.9894], ["Mg", 0.7484, 0.7854, 0.6204], ["Mg", 0.6092, 0.633, 0.744], ["O", 0.8555, 0.6762, 0.3665], ["O", 0.7059, 0.9362, 0.7015], ["Mg", 0.3355, 0.838, 0.7967], ["Mg", 0.6376, 0.1151, 0.269], ["Mg", 0.8457, 0.8442, 0.3096], ["Mg", 0.9967, 0.4632, 0.9186], ["O", 0.6995, 0.4945, 0.4155], ["O", 0.9056, 0.0453, 0.574], ["Mg", 0.1848, 0.8729, 0.6198], ["O", 0.7396, 0.7111, 0.8132], ["Mg", 0.5604, 0.9004, 0.7879], ["O", 0.2096, 0.7397, 0.7287], ["Mg", 0.5889, 0.8919, 0.3509], ["Mg", 0.8474, 0.0479, 0.2109], ["O", 0.3458, 0.7742, 0.9641], ["Mg", 0.1908, 0.2862, 0.315], ["Mg", 0.4256, 0.0399, 0.2066], ["Mg", 0.7901, 0.425, 0.053], ["N", 0.642, 0.65, 0.1353], ["Mg", 0.7119, 0.8241, 0.1116], ["O", 0.8704, 0.3179, 0.4834], ["N", 0.4202, 0.9867, 0.8383], ["Mg", 0.5666, 0.2722, 0.6578], ["O", 0.0887, 0.2433, 0.645], ["Mg", 0.1961, 0.0222, 0.9437], ["N", 0.9827, 0.9685, 0.2734], ["Mg", 0.3424, 0.4245, 0.567], ["Mg", 0.273, 0.8735, 0.1149], ["N", 0.214, 0.6097, 0.4102], ["N", 0.1539, 0.9842, 0.7533], ["N", 0.3863, 0.3519, 0.0509], ["Mg", 0.1965, 0.6314, 0.2386], ["O", 0.1225, 0.3452, 0.8983], ["O", 0.881, 0.6836, 0.6353], ["Mg", 0.4929, 0.7177, 0.1973]]}, "structure_after_r2scan": {"lattice_angstrom": [[11.444, 0.109, -0.019], [0.109, 11.645, 0.209], [-0.019, 0.209, 12.016]], "sites_fractional": [["Al", 0.0566, 0.2446, 0.0294], ["O", 0.575, 0.3012, 0.3212], ["O", 0.0533, 0.4211, 0.3292], ["Al", 0.124, 0.4889, 0.4368], ["N", 0.1185, 0.5615, 0.1014], ["O", 0.8591, 0.5578, 0.9689], ["O", 0.4832, 0.3372, 0.5369], ["O", 0.7106, 0.9249, 0.2338], ["Mg", 0.5914, 0.4912, 0.5453], ["Mg", 0.0017, 0.0173, 0.7147], ["N", 0.9369, 0.46, 0.7529], ["Mg", 0.2293, 0.4488, 0.0333], ["Mg", 0.4261, 0.3902, 0.23], ["Mg", 0.899, 0.6382, 0.8138], ["O", 0.7345, 0.3538, 0.9002], ["N", 0.1041, 0.25, 0.171], ["Mg", 0.9768, 0.6581, 0.0367], ["Al", 0.6636, 0.0351, 0.0025], ["N", 0.6462, 0.884, 0.9585], ["Mg", 0.4683, 0.8666, 0.9873], ["Mg", 0.8119, 0.6304, 0.2048], ["O", 0.5006, 0.3036, 0.8225], ["O", 0.919, 0.3162, 0.0173], ["Al", 0.8955, 0.5402, 0.6267], ["Mg", 0.4741, 0.1332, 0.881], ["O", 0.4093, 0.5653, 0.2286], ["Mg", 0.7346, 0.0991, 0.7312], ["Mg", 0.8814, 0.4688, 0.3927], ["Mg", 0.3102, 0.0698, 0.7171], ["Mg", 0.7032, 0.262, 0.44], ["N", 0.6737, 0.4295, 0.694], ["O", 0.0695, 0.8369, 0.491], ["O", 0.4342, 0.8596, 0.1464], ["O", 0.3111, 0.1262, 0.5578], ["Mg", 0.6998, 0.6531, 0.961], ["Mg", 0.815, 0.2028, 0.9319], ["Mg", 0.975, 0.699, 0.4874], ["O", 0.2731, 0.0502, 0.1736], ["Mg", 0.3417, 0.3475, 0.8857], ["O", 0.293, 0.1877, 0.8364], ["Mg", 0.4037, 0.618, 0.3874], ["O", 0.6476, 0.6658, 0.5832], ["O", 0.2895, 0.5217, 0.8939], ["Mg", 0.084, 0.4051, 0.638], ["Mg", 0.0422, 0.8403, 0.1718], ["O", 0.5374, 0.7348, 0.3718], ["Mg", 0.6941, 0.6712, 0.4248], ["Mg", 0.376, 0.9909, 0.4694], ["Mg", 0.2703, 0.6433, 0.5821], ["O", 0.1977, 0.3535, 0.4956], ["O", 0.8439, 0.46, 0.2155], ["O", 0.4845, 0.7467, 0.7376], ["Mg", 0.675, 0.4301, 0.2645], ["Mg", 0.7787, 0.8716, 0.8488], ["Mg", 0.4463, 0.2223, 0.4157], ["O", 0.8197, 0.0631, 0.0359], ["Al", 0.6041, 0.4152, 0.8389], ["Mg", 0.4155, 0.6269, 0.86], ["Mg", 0.206, 0.7881, 0.3966], ["O", 0.6774, 0.1659, 0.586], ["Mg", 0.0075, 0.9925, 0.4427], ["N", 0.89, 0.769, 0.1299], ["O", 0.6265, 0.3976, 0.1136], ["Mg", 0.1159, 0.0799, 0.248], ["O", 0.8547, 0.2192, 0.7562], ["Al", 0.1745, 0.199, 0.5314], ["N", 0.5674, 0.551, 0.8965], ["O", 0.9329, 0.9259, 0.8363], ["Mg", 0.0843, 0.8322, 0.8405], ["Mg", 0.1282, 0.2235, 0.8169], ["N", 0.9968, 0.5196, 0.5206], ["Mg", 0.016, 0.4273, 0.1756], ["Al", 0.8062, 0.3673, 0.7647], ["O", 0.2244, 0.4907, 0.6654], ["Mg", 0.4856, 0.7403, 0.5642], ["Mg", 0.9731, 0.9804, 0.9872], ["O", 0.7802, 0.1629, 0.3097], ["N", 0.5561, 0.1104, 0.0911], ["O", 0.74, 0.8643, 0.4657], ["Mg", 0.9358, 0.2218, 0.3487], ["O", 0.1935, 0.7821, 0.2363], ["N", 0.5023, 0.0496, 0.3642], ["O", 0.4307, 0.5727, 0.5455], ["O", 0.0619, 0.1246, 0.941], ["Mg", 0.2882, 0.2191, 0.151], ["Mg", 0.7412, 0.0124, 0.536], ["N", 0.0927, 0.1483, 0.4133], ["O", 0.6608, 0.1188, 0.8727], ["N", 0.1321, 0.8772, 0.0086], ["O", 0.0543, 0.6661, 0.8802], ["Mg", 0.1744, 0.5825, 0.7881], ["Mg", 0.201, 0.6958, 0.9965], ["Mg", 0.9149, 0.213, 0.594], ["O", 0.3301, 0.2781, 0.303], ["N", 0.3306, 0.829, 0.5166], ["Mg", 0.5317, 0.5324, 0.0673], ["Mg", 0.5358, 0.2775, 0.0562], ["Mg", 0.7557, 0.7881, 0.6241], ["Mg", 0.6216, 0.628, 0.7424], ["O", 0.8561, 0.677, 0.3646], ["O", 0.7044, 0.9352, 0.698], ["Mg", 0.3323, 0.8324, 0.787], ["Mg", 0.617, 0.1452, 0.2591], ["Mg", 0.8499, 0.8418, 0.3051], ["Mg", 0.9842, 0.4455, 0.9196], ["O", 0.6971, 0.4962, 0.4131], ["O", 0.9072, 0.0451, 0.5791], ["Mg", 0.1841, 0.8626, 0.6115], ["O", 0.7486, 0.7156, 0.8085], ["Mg", 0.562, 0.8944, 0.7875], ["O", 0.2163, 0.7278, 0.7168], ["Mg", 0.603, 0.8998, 0.3598], ["Mg", 0.8324, 0.0449, 0.2036], ["O", 0.3511, 0.7519, 0.942], ["Mg", 0.1661, 0.2917, 0.3286], ["Mg", 0.4433, 0.017, 0.1993], ["Mg", 0.7838, 0.423, 0.0519], ["N", 0.6475, 0.6542, 0.1277], ["Mg", 0.7183, 0.8216, 0.1078], ["O", 0.8639, 0.309, 0.4682], ["N", 0.415, 0.9774, 0.8384], ["Mg", 0.5721, 0.2802, 0.6607], ["O", 0.0845, 0.2302, 0.6548], ["Mg", 0.214, 0.0161, 0.9137], ["N", 0.9787, 0.9693, 0.2725], ["Mg", 0.3413, 0.4232, 0.5647], ["Mg", 0.2645, 0.888, 0.1308], ["N", 0.2225, 0.6058, 0.4117], ["N", 0.1683, 0.9656, 0.7458], ["N", 0.3751, 0.3476, 0.0637], ["Mg", 0.2134, 0.6129, 0.2362], ["O", 0.1282, 0.3468, 0.9297], ["O", 0.8953, 0.6885, 0.6403], ["Mg", 0.5084, 0.7171, 0.2089]]}, "run_times": ["r²SCAN and HSE06 on the channel's crystal in our DFT code (8 atoms): 8 s on 16 vCPUs (Intel Xeon).", "melt, quench and vibrations of the glass with PET-MAD, 6 runs (134 atoms): 2,423 to 3,754 s each on 4 vCPUs (AMD EPYC).", "r²SCAN relaxation of the glass in our DFT code, 6 runs (134 atoms): 87 to 410 s each on 16 vCPUs (AMD EPYC, Intel Xeon).", "levels of the glass in our DFT code, once with HSE06 and twice with dielectric-dependent PBE0, 6 runs (134 atoms): 438 to 1,055 s each on 16 vCPUs (Intel Xeon).", "melt and quench of the insulator on the channel with PET-MAD, 10 runs (312 atoms): 592 to 1,809 s each on 16 vCPUs (AMD EPYC, Intel Xeon).", "r²SCAN relaxation of the stack in our DFT code, 10 runs (408 atoms): 209 to 446 s each on 16 vCPUs (AMD EPYC, Intel Xeon)."]}